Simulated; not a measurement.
{"formula": "In5GaF8", "space_group": "I-4", "property": "lattice thermal conductivity", "of": {"temperature_K": 300}, "method": {"name": "harmonic phonons by finite displacements in r²SCAN", "program": "Our DFT code for the forces and phonopy 4.13 for the interpolation, with our own scripts for the force constants and sums", "known_error": "In our tests of r²SCAN, 11 of 136 crystals with a measured structure had an imaginary mode, and in 7 crystals whose lowest mode was at 20i to 73i cm⁻¹, VASP's lay within 9 cm⁻¹ of it."}, "notes": ["Wavevectors q are in the reciprocal axes of the conventional cell.", "The remaining notes are on the crystal's structure and ground state.", "The gap of a halide in r²SCAN is typically 25 to 35% too narrow, by our tests."], "caution": "Some of these results are doubtful; see the notes after them.", "values": {"conductivity_W_per_m_K": null}, "structure": {"cell": {"a": 7.323, "c": 10.393}, "sites": [["In", "2a", 0, 0, 0], ["In", "8g", 0.0167, 0.2429, 0.6229], ["Ga", "2c", 0, 0.5, 0.25], ["F", "8g", 0.0144, 0.3103, 0.8444], ["F", "8g", 0.0713, 0.313, 0.1532]], "relaxed_in": "r²SCAN", "starting_structure": "a calculated one from the Alexandria database"}, "ground_state": {"method": "r²SCAN", "program": "our DFT code", "energy_above_hull_meV_per_atom": 87, "magnetic_order": "none"}, "notes_on_the_results": {"notes": ["No conductivity was calculated, since the Boltzmann equation needs every phonon to be real.", "There are imaginary modes at 4 of the 4 wavevectors that were calculated. The lowest calculated mode is 35i cm⁻¹ at the zone-boundary point q = (0, 0, 1). It has 79% of its kinetic energy on F and 19% on In. F moves furthest. So the crystal would distort at 0 K, unless zero-point motion prevents it. Heat can make such a structure stable, which harmonic phonons can't show."]}, "run_times": {"this_property": ["Our DFT code, r²SCAN single point, 23 runs (14 atoms, 4×4×4 k-mesh): 16 to 31 s each on 4 vCPUs (AMD EPYC), summing to 8.9 min.", "Our DFT code, r²SCAN single point, 74 runs (28 atoms, 32 k-points): 12 to 22 s each on 16 vCPUs, summing to 20 min.", "Our DFT code, r²SCAN DFPT permittivity and Born charges with their ground state (14 atoms, 4×4×4 k-mesh, further k-points of its own for the field's response): 15 s on 16 vCPUs (AMD EPYC).", "phonopy, phonon spectrum and thermal properties from given force constants (14 atoms): 7 s on 4 vCPUs (AMD EPYC).", "phonopy, phonon density of states from given force constants (14 atoms): 4 s on 4 vCPUs (AMD EPYC).", "Together these used 6.1 vCPU-hours."]}}